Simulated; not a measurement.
{"formula": "La2CuCoO6", "space_group": "R-3", "property": "band gap and magnetic moments under pressure", "method": {"name": "r²SCAN+U (U = 2.3 eV on Co), from cells of slightly less and more volume with the shape and atoms relaxed, at 0 K", "program": "dft", "known_error": "In our tests of r²SCAN on nine mostly stiff crystals without moments, the gap's dE/d ln V was on average 1.0 eV from the measured one and its dE/dP 7 meV per GPa, though a soft crystal's error per GPa can be many times that, and those tests say nothing of a magnet's slopes."}, "notes": ["The remaining notes are on the crystal's structure and ground state.", "r²SCAN binds monovalent Cu in oxides too weakly against divalent Cu and the metal, by about 0.1 eV for each Cu atom in our test against measurement. So it makes Cu₂O unstable against CuO and Cu, though the real one is stable.", "r²SCAN+U can choose the wrong magnetic order, or give one to a crystal that really has none."], "caution": "Some of these results are doubtful; see the notes after them.", "values": {"gap_slope_with_pressure_meV_per_GPa": 1.6, "gap_slope_with_log_volume_eV": -0.28, "least_direct_gap_slope_with_log_volume_eV": -1.1, "log_moment_slope_with_log_volume": 0.19, "hydrostatic_bulk_modulus_GPa": 179}, "structure": {"cell": {"a": 5.54, "c": 13.146}, "sites": [["La", "6c", 0, 0, 0.2498], ["Cu", "3a", 0, 0, 0], ["Co", "3b", 0, 0, 0.5], ["O", "18f", -0.0001, 0.4405, 0.2491]], "relaxed_in": "r²SCAN+U (U = 2.3 eV on Co)", "starting_structure": "a calculated one from the Alexandria database"}, "ground_state": {"method": "r²SCAN+U", "program": "dft", "energy_above_hull_meV_per_atom": 3, "band_gap_eV": 0.67, "magnetic_order": "ferrimagnetic"}, "notes_on_the_results": {"notes": ["With 2% less and more volume (steps of 0.02 in ln V), and the shape and atoms relaxed, in the same magnetic order, the pressure changes by +3.74 and −3.41 GPa, which is a bulk modulus of 179 GPa. Each 1% of volume changes a by 0.33% and c by 0.34%.", "The r²SCAN+U gap changes by +5 meV when squeezed and by −7 meV when stretched, so dE/d ln V is −0.28 eV and dE/dP is 1.6 meV per GPa.", "The least direct gap changes by +21 meV when squeezed and by −23 meV when stretched, so its dE/d ln V is −1.10 eV and its dE/dP is 6.2 meV per GPa.", "The integral of the spin density's size, which is 0.45 μB per atom, changes by −0.39% when squeezed and by +0.36% when stretched, so d ln m/d ln V is 0.19. The net moment doesn't change.", "Its elastic constants didn't settle whether the structure is mechanically stable, and these results are for it with its symmetry kept.", "A slope of under 1 eV in the volume is within the method's error, so even its sign is unsure.", "The remaining notes are on the crystal's structure and ground state.", "The crystal has moments on Cu, which has no U, and in our tests on such compounds the gap in r²SCAN+U was typically a third of HSE06's."]}, "run_times": {"this_property": ["r²SCAN+U relaxation in a fixed cell, 5 runs (10 atoms, 7×7×7 k-mesh, spin-polarised): from 10 s (1 step) to 21 s (4 steps) on 16 vCPUs (AMD EPYC), summing to 84 s.", "r²SCAN+U single point with band energies, 3 runs (10 atoms, 7×7×7 k-mesh, spin-polarised): from 9 s (bands at 50 k-points) to 13 s (bands at 49 k-points) on 16 vCPUs (AMD EPYC), summing to 33 s.", "Together these used 31 vCPU-minutes."]}}